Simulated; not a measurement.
{"formula": "Bi3AsO7", "space_group": "C222_1", "property": "spin–orbit splittings at the band edges", "method": {"name": "r²SCAN with spin–orbit coupling", "program": "dft", "known_error": "In our tests on 11 semiconductors with no atom heavier than tellurium, r²SCAN's split-off energies were typically 5% under the measured ones (in Carrier and Wei, arXiv:cond-mat/0403409), while its gaps are usually too narrow, and its spin splittings have had only one test against measurement (Sakano et al., arXiv:1205.3005)."}, "notes": ["The bands, and so the gap, were made self-consistent with spin–orbit coupling, with no atom moved.", "Coordinates of k are in the reciprocal axes of the conventional cell.", "The remaining notes are on the crystal's structure and ground state.", "With spin–orbit coupling a gap in r²SCAN is usually too narrow, so it needn't be nearer the real one than the gap without."], "structure": {"cell": {"a": 7.668, "b": 10.737, "c": 7.44}, "sites": [["Bi", "4a", 0.0446, 0, 0], ["Bi", "8c", 0.2356, 0.264, 0.76], ["As", "4a", 0.5025, 0, 0], ["O", "4b", 0, 0.1322, 0.25], ["O", "4b", 0, 0.5514, 0.25], ["O", "4b", 0, 0.8634, 0.25], ["O", "8c", 0.1596, 0.3779, 0.0361], ["O", "8c", 0.1859, 0.387, 0.4686]], "relaxed_in": "r²SCAN", "starting_structure": "a calculated one from the Alexandria database"}, "values": {"r²SCAN_gap_without_the_coupling_eV": 2.18, "r²SCAN_gap_with_the_coupling_eV": 1.9, "valence_top_at": "near k = (0, 0.29, 0)", "conduction_bottom_at": "near k = (0, 0.98, 0)", "valence_spin_splitting_meV": 2, "conduction_spin_splitting_meV": 5, "conduction_spin_splitting_coefficient_α_eV_Å": 0.2}, "ground_state": {"method": "r²SCAN", "program": "dft", "energy_above_hull_meV_per_atom": 121, "magnetic_order": "none"}, "notes_on_the_results": {"notes": ["Without the coupling, neither edge is a threefold level that lies clear of the other bands, so no split-off energy is given.", "Spins at the valence edge: the band's two branches lie 2.2 meV apart. The edge lies 0.171 Å⁻¹ from Γ, where time reversal makes them meet, and 100 meV higher than the band there. That is more than the splitting, so the edge has been moved by something else, and no linear coefficient describes it. Close to Γ the band's branches part by 2αk, with α of 0.07 eV Å along [1 0 0], under 0.05 along [0 1 0], and next to nothing at right angles to both, which doesn't count as the edge's.", "Spins at the conduction edge: the band's two branches lie 4.8 meV apart. The edge lies 0.012 Å⁻¹ from the zone-boundary point k = (0, 1, 0), where time reversal makes them meet, and 1.4 meV lower than the band there. Near that point they part by 2αk, with a linear coefficient α of 0.20 eV Å along [0 1 0] and 0.11 across it. The spins point towards the point or away from it, in a radial pattern. Their component along any one axis makes up at most 70% of their squared length, with each direction of k weighted by its splitting squared. Rashba's pattern makes up 0% of the spins' squared length, with the same weights.", "The remaining notes are on the crystal's structure and ground state.", "Another structure of this formula, one built by analogy with a form of Bi₃SbO₇, in space group P-1, lies 58 meV per atom below the crystal.", "Without spin–orbit coupling, a wide gap in r²SCAN of an oxide of Bi is typically within about 10% of the measured edge of absorption."]}, "run_times": {"this_property": ["r²SCAN+SOC single point with band energies (22 atoms, 36 k-points, with a search for the band edges over many further k-points): 1.8 min on 16 vCPUs (Intel Xeon)."]}}